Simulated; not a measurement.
{"formula": "Dy2Ni2Al", "space_group": "Immm", "property": "electric field gradients and quadrupole couplings", "method": {"name": "r²SCAN", "program": "our DFT code", "known_error": "In our tests on 74 crystals, 83 quadrupole couplings of various elements lay typically 10% from the measured ones, and within 25% four times in five, though small ones can be far off."}, "notes": ["The gradients are for atoms at rest. Vzz is the tensor's principal value of largest size. A coupling is the size of eQVzz/h, for the isotope's tabulated quadrupole moment Q (Stone, IAEA, INDC(NDS)-0833, 2021).", "The gradient at Ni is less sure than the known error says. In our repeats of gradients over 0.3 × 10²¹ V/m² that passed our other checks, our DFT code's and VASP's sizes differed by over a quarter at 17 of 48 sites of Ni and 12 of 44 of Ir, against 4% of all others.", "In our tests on five metals of lanthanides with 4f in the core, each relaxed in both codes, our DFT code's and VASP's gradients at atoms other than the lanthanide and Pt differed by up to a quarter, and small ones and their asymmetries by more.", "Any hyperfine field from the 4f moments of Dy is left out.", "The remaining notes are on the crystal's structure and ground state.", "Dy is calculated as trivalent, with its 4f electrons held in the core, so their moment and levels are left out. Its PAW file is pslibrary's, regenerated with an added f projector that was set by agreement with VASP."], "caution": "Some of these results are doubtful; see the notes after them.", "values": {"sites": {"Dy": {"Vzz_1e21_V_per_m2": null}, "Ni": {"Vzz_1e21_V_per_m2": 5.09, "asymmetry": 0.08, "isotope": "61Ni", "quadrupole_coupling_size_MHz": 20.0, "highest_NQR_line_MHz": 9.99}, "Al": {"Vzz_1e21_V_per_m2": 1.96, "asymmetry": 0.62, "Vzz_axis": "along c", "isotope": "27Al", "quadrupole_coupling_size_MHz": 6.94, "highest_NQR_line_MHz": 1.95}}}, "structure": {"cell": {"a": 4.159, "b": 5.353, "c": 8.261}, "sites": [["Dy", "4i", 0, 0, 0.2978], ["Ni", "4g", 0, 0.2658, 0], ["Al", "2b", 0, 0.5, 0.5]], "relaxed_in": "r²SCAN", "starting_structure": "a calculated one from the Materials Project"}, "ground_state": {"method": "r²SCAN", "program": "our DFT code", "energy_above_hull_meV_per_atom": 0, "magnetic_order_without_4f_moments": "none"}, "notes_on_the_results": {"notes": ["In 10²¹ V/m², Vzz comes out as +9.23 (asymmetry 0.37) at Dy. That isn't given as a value, since the 4f electrons are frozen as a round shell, which leaves out their own gradient.", "By Löwdin's projections, Al's p orbital along the axis of Vzz holds 0.86 electrons, and the two across it 0.89 each on average. These counts move charge from anions to cations, so they compare only between sites with like neighbours, and to about 0.03 electron. In our tests an imbalance of under 0.2 electron followed the gradient poorly.", "At Ni, a coarser mesh of k-points may change the gradient by up to a quarter, or by 0.04 × 10²¹ V/m² where it is small.", "The remaining notes are on the crystal's structure and ground state.", "Learned potentials relaxed some other structures of this formula and put them higher, and DFT didn't calculate them, so one may still be lower."]}, "run_times": {"this_property": ["Our DFT code, r²SCAN single point with electric field gradients (5 atoms, 4,608 k-points): 14 s on 16 vCPUs (AMD EPYC).", "Our DFT code, r²SCAN single point with electric field gradients (5 atoms, 2,025 k-points): 29 s on 4 vCPUs (AMD EPYC).", "Our DFT code, r²SCAN single point (5 atoms, 1,152 k-points): 21 s on 4 vCPUs (AMD EPYC).", "Together these used 7.1 vCPU-minutes."]}}